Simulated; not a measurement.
{"formula": "BaCa(CO3)2", "space_group": "P2_1/m", "property": "point defect", "of": {"defect": "F on O's site", "site": ["O", "2e", 0.64, 0.25, 0.5085]}, "method": {"name": "HSE06 supercell at one k-point, with the atoms held where r²SCAN left them after a search in PBEsol, and corrected for its size", "program": "VASP 6.6.1, with our DFT code for the band gap and the permittivities, and pydefect 0.10.1 for the correction", "known_error": "Twenty donors' levels were 0.13 eV from measured ones on average, but the eight deeper than 0.1 eV were 0.3 off and the worst 1.2."}, "notes": ["A charge more negative than −1 would be unusual for this defect, and isn't counted. Its last electrons may be trapped on the host's atoms beside it.", "Only the nearest neighbours are listed, so longer bonds may be left out.", "The remaining notes are on the crystal's structure and ground state.", "The gap in r²SCAN is typically 20 to 30% too narrow, by our tests."], "caution": "Some of these results are doubtful; see the notes after them.", "structure": {"cell": {"a": 6.541, "b": 5.249, "c": 8.094, "beta": 106.21}, "sites": [["Ba", "2e", 0.2102, 0.25, 0.3518], ["Ca", "2e", 0.3038, 0.25, 0.8767], ["C", "2e", 0.7478, 0.25, 0.399], ["C", "2e", 0.7531, 0.25, 0.8854], ["O", "2e", 0.64, 0.25, 0.5085], ["O", "2e", 0.9374, 0.25, 0.8638], ["O", "4f", 0.1923, 0.5382, 0.6538], ["O", "4f", 0.3475, 0.5394, 0.1064]], "relaxed_in": "r²SCAN", "starting_structure": "a measured one from the Crystallography Open Database"}, "values": {"host_band_gap_eV": 6.72, "stable_charges": [1, -1], "further_charges_may_be_stable": true, "transition_levels": [{"charges": "+1/-1", "above_valence_band_eV": 3.57, "below_conduction_band_eV": 3.16}]}, "ground_state": {"method": "r²SCAN", "program": "our DFT code", "energy_above_hull_meV_per_atom": 0, "magnetic_order": "none"}, "notes_on_the_results": {"notes": ["Charges from +1 to −3 were calculated, in a supercell of 80 atoms whose images lie 10.3 Å apart. There, at one mean-value k-point, away from Γ, VASP relaxed 18 defect structures with PBEsol, and then, with r²SCAN, the best at each charge that the defect held. A relaxation stops, often at its first step in the second functional, once it is predicted to gain under 4 meV more in the first or 8 meV in the second, and that gain is counted. One that runs out of steps may have up to 50 meV left. The size correction (after Kumagai and Oba) uses a static permittivity of 7.4 to 9.6 by axis. Of three sites it is on the one that is lowest at a charge of +1, by 0.08 and 0.16 eV in PBEsol. Its other charges were started only there, and on another site its levels may differ. Of the four sites that O has, only three were calculated.", "VASP then ran HSE06 on five of the defect's structures and on the perfect cell, with the atoms held. Those are the states that were stable in r²SCAN or might become so, and the hybrid hasn't tested any other charge. The valence-band top is the perfect cell's highest level, moved by r²SCAN's step from its k-point to the true top, and the gap of 6.7 eV is HSE06's by our DFT code.", "The study in r²SCAN has these doubts. At a charge of −3, but for the move of the conduction-band bottom to HSE06's, electrons are bound hardly more deeply than in the perfect crystal, if at all, and may lie on the host. So that charge isn't counted. Whether a charge more negative than −1 is stable isn't known, since that turns on an energy that this method can't give. The hybrid ran only on its structures, so a level beside a charge of −3 isn't settled here either.", "As the Fermi level rises through the gap, the defect's charge seems to go from +1 to −1, then −3. (+1/−1) lies 3.57 eV above the valence-band top and 3.16 eV below the conduction-band bottom. It takes more than one electron at once (negative U), and there the charge 0 lies 0.13 eV higher. (−1/−3) isn't settled, and came out 5.86 eV above the valence-band top and 0.86 eV below the conduction-band bottom. It takes more than one electron at once (negative U), and there the charge −2 lies 0.13 eV higher.", "Counting from the valence-band top, the study from r²SCAN's energies, in the same gap, has (+1/−1) at 3.41 eV; (−1/−3) at 5.70 eV. Not all of that study's levels are settled.", "At a charge of +1, it has 1 C at 1.43 Å, where O had 1 C at 1.28 Å. At a charge of −1, it has 2 C at 2.50 to 2.84 Å, 3 Ba at 2.52 to 2.75 Å, 7 O at 2.80 to 3.04 Å and 1 Ca at 3.37 Å, where O had 1 C at 1.28 Å, 5 O at 2.23 to 3.18 Å and 2 Ba at 2.92 Å, and lies 0.7 Å off the site, and one C atom has moved 1.0 Å away from the defect's site. At a charge of −3, it has 2 C at 2.44 to 2.72 Å, 3 Ba at 2.53 to 2.81 Å, 5 O at 2.72 to 2.93 Å and 1 Ca at 3.16 Å, where O had 1 C at 1.28 Å, 3 O at 2.23 to 2.99 Å and 2 Ba at 2.92 Å, and lies 0.9 Å off the site, and one C atom has moved 0.7 Å away from the defect's site.", "At a charge of −2, HSE06 leaves a force of 0.8 eV/Å, net of any in the perfect cell, on an atom of a localised state that misses being stable by 0.13 eV, so that state might gain up to some tenths of an eV by relaxing.", "HSE06 often makes so wide a gap too narrow, by a few tenths of an eV or, in the widest, by over 2 eV, so levels may lie further from one edge or both than is given, and one just inside the true gap may be missed."]}, "run_times": {"this_property": ["Our DFT code, r²SCAN single point (20 atoms, 36 k-points): 9 s on 4 vCPUs (AMD EPYC).", "Our DFT code, HSE06 single point with band energies (20 atoms, 24 k-points, bands at 2 k-points): 53 s on 16 vCPUs (AMD EPYC).", "Our DFT code, r²SCAN single point with band energies (20 atoms, 72 k-points, bands at 4 k-points): 15 s on 4 vCPUs (AMD EPYC).", "Our DFT code, r²SCAN DFPT Γ-point phonons, permittivity and Born charges with their ground state (20 atoms, 36 k-points, further k-points of its own for the field's response): 36 s on 16 vCPUs (AMD EPYC).", "pydefect, finite-size charge corrections, 24 runs: 2 to 3 s each on 4 vCPUs, summing to 54 s.", "Its runs, timed or not, include those on the perfect crystal, and the semilocal search for the defect's structures."]}}